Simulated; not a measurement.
{"formula": "Rb2NiSnBr6", "space_group": "Fm-3m", "property": "relaxed structure and formation energy", "method": {"name": "r²SCAN+U+rVV10 (U = 2.4 eV on Ni)", "program": "dft", "known_error": "On oxides and halides with a U in our tests, it missed measured formation enthalpies by 0.03 eV per atom and volumes by 2% on average. Its competing phases and elements may have used any of our builds. Put on one zero, their energies agreed within 0.13 meV per atom in nine of ten, but about one magnetic run in fifty ended in another state."}, "notes": ["A learned potential took the relaxation's first steps, and DFT finished it. No distortion of lower symmetry was looked for, except any that an order of spins or orbitals brings, so the crystal may be unstable against one.", "The values with spin–orbit coupling rest on a further run, with no atom moved and the spins started along c. All the others leave it out.", "The hull is built from a list of measured and predicted phases of these elements, in the same method. Most of those were relaxed by a learned potential and then loosely by DFT, which in a few left the potential's cell as it was.", "The energies of the metals with a U, and of O₂, F₂ and Cl₂, each have a shift that is fitted to measured formation enthalpies.", "The formation energy is relative to bcc Rb, Ni's fitted energy, grey Sn and solid Br₂.", "Our list of phases has no other structure of this formula, so none was compared.", "Its gap is called direct or indirect in the zone of the magnetic cell, which is twice as large as the crystal's primitive cell and folds its bands.", "In our tests on five chlorides and bromides, the gap in r²SCAN with a U was up to 1.5 eV too narrow.", "r²SCAN+U+rVV10 can choose the wrong magnetic order, or give one to a crystal that really has none."], "values": {"formation_energy_eV_per_atom": -1.227, "energy_above_hull_meV_per_atom": 49, "band_gap_eV": 1.42, "gap_is_direct": false, "least_direct_gap_eV": 1.5, "density_g_per_cm3": 4.31, "volume_Å3_per_atom": 31.92, "magnetic_order": "antiferromagnetic", "kind_of_order_is_decided_in_this_method": true, "net_moment_μB_per_formula_unit": 0.0, "formation_energy_with_spin_orbit_eV_per_atom": -1.222, "band_gap_with_spin_orbit_eV": 1.39, "dimensions_of_bonding": 3, "is_polar": false, "nearest_neighbours_Å": {"Ni–Br": 2.55, "Sn–Br": 2.87, "Rb–Br": 3.84}, "neighbours": {"Rb": "12 Br at 3.84 Å [RbBr₁₂ cuboctahedron]", "Ni": "6 Br at 2.55 Å [NiBr₆ octahedron]", "Sn": "6 Br at 2.87 Å [SnBr₆ octahedron]", "Br": "1 Ni at 2.55 Å, 1 Sn at 2.87 Å (Ni–Br–Sn 180°) and 4 Rb at 3.84 Å"}, "lowest_mixture_of_other_formulas": [{"formula": "RbNiBr3", "space_group": "P6_3/mmc", "share_of_atoms": 0.5, "formation_energy_eV_per_atom": -1.217, "structure_is_from": "the Materials Project"}, {"formula": "Rb3Sn2Br7", "space_group": "P2_1/c", "share_of_atoms": 0.3, "formation_energy_eV_per_atom": -1.453, "structure_is_by_analogy": true}, {"formula": "RbSn2Br5", "space_group": "I4/mcm", "share_of_atoms": 0.2, "formation_energy_eV_per_atom": -1.161, "structure_is_from": "the Materials Project"}], "energy_above_that_mixture_meV_per_atom": 49}, "structure": {"cell": {"a": 10.849}, "sites": [["Rb", "8c", 0.25, 0.25, 0.25], ["Ni", "4a", 0, 0, 0], ["Sn", "4b", 0.5, 0.5, 0.5], ["Br", "24e", 0.2353, 0, 0]], "relaxed_in": "r²SCAN+U+rVV10 (U = 2.4 eV on Ni)", "before_relaxation": {"source": "a calculated one from the Open Quantum Materials Database", "space_group": "Fm-3m", "cell": {"a": 10.899}, "sites": [["Rb", "8c", 0.25, 0.25, 0.25], ["Ni", "4a", 0, 0, 0], ["Sn", "4b", 0.5, 0.5, 0.5], ["Br", "24e", 0.2361, 0, 0]]}}, "notes_on_the_results": {"notes": ["Through its 6 Br, Ni shares corners with 6 Sn. Through its 6 Br, Sn shares corners with 6 Ni. That count leaves out Rb.", "Occupations of the d shells' natural orbitals, out of 1 for each spin, with U = 2.4 eV on Ni: Ni, majority 1.00 × 3, 0.99 × 2 and minority 1.00 × 3, 0.23 × 2."]}, "run_times": {"relaxation_and_ground_state": ["The learned potential PET-OMat, first guess at the structure, which DFT may not use (10 atoms): 12 s on 4 vCPUs (AMD EPYC).", "r²SCAN+U+rVV10 single point, 5 runs (10 atoms): from 12 s (3×3×3 k-mesh, spin-polarised) to 29 s (5×5×5 k-mesh, spin-polarised) on 4 vCPUs (Intel Xeon), summing to 87 s.", "r²SCAN+U+rVV10 single point, 3 runs (20 atoms, spin-polarised): from 13 s (32 k-points, light settings) to 19 s (64 k-points) on 16 vCPUs (Intel Xeon), summing to 45 s.", "r²SCAN+U+rVV10 relaxation (10 atoms, 3×3×3 k-mesh, spin-polarised, 4 steps): 26 s on 4 vCPUs (Intel Xeon).", "r²SCAN+U+rVV10 single point with band energies, 4 runs (20 atoms, spin-polarised): from 14 s (16 k-points, bands at 10 k-points) to 35 s (64 k-points, bands at 19 k-points) on 16 vCPUs (Intel Xeon), summing to 1.8 min.", "r²SCAN+U+rVV10+SOC single point with band energies (20 atoms, 16 k-points, bands at 10 k-points): 67 s on 16 vCPUs (Intel Xeon).", "Together these used 68 vCPU-minutes."]}}